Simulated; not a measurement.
{"formula": "C16H14Ag4I5N", "space_group": "Pc", "property": "electric field gradients and quadrupole couplings", "method": {"name": "r²SCAN+rVV10", "program": "dft", "known_error": "In our tests on 74 crystals, 83 quadrupole couplings of various elements lay typically 10% from the measured ones, and within 25% four times in five, though small ones can be far off."}, "notes": ["The gradients are for atoms at rest. Vzz is the tensor's principal value of largest size. A coupling is the size of eQVzz/h, for the isotope's tabulated quadrupole moment Q (Stone, IAEA, INDC(NDS)-0833, 2021). A site's number counts its element's sites in the structure's order.", "Spin–orbit coupling is left out, which can move the gradients at and beside I. In our tests it moved some heavy elements' by next to nothing, and Bi's in Bi₂Se₃ by over half.", "Our tests had no ²H, and no ¹⁴N in a molecule. Where water or a CH₃, NH₃ or NH₄ group turns, a measured coupling is an average, and can be far smaller.", "The remaining notes are on the crystal's structure and ground state.", "r²SCAN+rVV10 puts Cu's and Ag's filled d levels too high, so such a compound's gap is typically 0.6 to 1.1 eV too narrow, and can close.", "With spin–orbit coupling a gap in r²SCAN+rVV10 is usually too narrow, so it needn't be nearer the real one than the gap without."], "caution": "Some of these results are doubtful; see the notes after them.", "structure": {"cell": {"a": 12.875, "b": 4.509, "c": 21.75, "beta": 112.34}, "sites": [["Ag", "2a", 0, -0.026, 0], ["Ag", "2a", 0.0705, 0.4705, 0.9325], ["Ag", "2a", 0.1215, 0.4947, 0.1486], ["Ag", "2a", 0.1589, 0.0202, 0.2468], ["C", "2a", 0.421, -0.022, 0.9382], ["C", "2a", 0.4272, 0.2314, 0.4865], ["C", "2a", 0.4797, 0.0128, 0.2115], ["C", "2a", 0.4965, 0.1832, 0.6676], ["C", "2a", 0.5181, 0.07, 0.93], ["C", "2a", 0.5307, 0.3507, 0.5266], ["C", "2a", 0.5376, 0.4131, 0.0769], ["C", "2a", 0.5669, 0.0899, 0.2717], ["C", "2a", 0.6027, 0.313, 0.6841], ["C", "2a", 0.6215, 0.049, 0.4698], ["C", "2a", 0.6278, 0.2596, 0.5178], ["C", "2a", 0.6714, 0.0326, 0.7881], ["C", "2a", 0.6919, 0.2378, 0.7449], ["C", "2a", 0.7256, 0.36, 0.1593], ["C", "2a", 0.7981, 0.3675, 0.7604], ["C", "2a", 0.8149, 0.4312, 0.2177], ["N", "2a", 0.6243, 0.5165, 0.6429], ["H", "2a", 0.3402, 0.0701, 0.9072], ["H", "2a", 0.3511, 0.3029, 0.4925], ["H", "2a", 0.3973, 0.1105, 0.1992], ["H", "2a", 0.4273, 0.2352, 0.6216], ["H", "2a", 0.4574, 0.3806, 0.082], ["H", "2a", 0.5131, 0.2367, 0.893], ["H", "2a", 0.5506, 0.2462, 0.3049], ["H", "2a", 0.562, 0.2014, 0.0624], ["H", "2a", 0.6976, 0.0214, 0.9638], ["H", "2a", 0.7091, 0.3536, 0.5476], ["H", "2a", 0.7402, -0.0249, 0.834], ["H", "2a", 0.7342, 0.2025, 0.1239], ["H", "2a", 0.8662, 0.3066, 0.8063], ["H", "2a", 0.8953, 0.3257, 0.2283], ["I", "2a", 0.08, 0.0432, 0.355], ["I", "2a", 0.2155, 0.26, 0.0602], ["I", "2a", 0.3036, 0.4813, 0.7763], ["I", "2a", 0.8531, 0.5025, 0.443], ["I", "2a", 0.9616, 0.0482, 0.6293]], "relaxed_in": "r²SCAN+rVV10", "starting_structure": "a measured one from the Crystallography Open Database"}, "values": {"sites": {"Ag1": {"Vzz_1e21_V_per_m2": -6.1, "asymmetry": 0.29}, "Ag2": {"Vzz_1e21_V_per_m2": -4.01, "asymmetry": 0.87}, "Ag3": {"Vzz_1e21_V_per_m2": 6.04, "asymmetry": 0.64}, "Ag4": {"Vzz_1e21_V_per_m2": 2.4, "asymmetry": 0.29}, "C1": {"Vzz_1e21_V_per_m2": 3.38, "asymmetry": 0.05}, "C2": {"Vzz_1e21_V_per_m2": 2.91, "asymmetry": 0.18}, "C3": {"Vzz_1e21_V_per_m2": 3.98, "asymmetry": 0.11}, "C4": {"Vzz_1e21_V_per_m2": 2.45, "asymmetry": 0.5}, "C5": {"Vzz_1e21_V_per_m2": 3.18, "asymmetry": 0.08}, "C6": {"Vzz_1e21_V_per_m2": 2.1, "asymmetry": 0.91}, "C7": {"Vzz_1e21_V_per_m2": 4.14, "asymmetry": 0.31}, "C8": {"Vzz_1e21_V_per_m2": 3.41, "asymmetry": 0.12}, "C9": {"Vzz_1e21_V_per_m2": -2.94, "asymmetry": 0.12}, "C10": {"Vzz_1e21_V_per_m2": 3.24, "asymmetry": 0.07}, "C11": {"Vzz_1e21_V_per_m2": 2.72, "asymmetry": 0.18}, "C12": {"Vzz_1e21_V_per_m2": 3.35, "asymmetry": 0.32}, "C13": {"Vzz_1e21_V_per_m2": 2.65, "asymmetry": 0.38}, "C14": {"Vzz_1e21_V_per_m2": -3.44, "asymmetry": 0.78}, "C15": {"Vzz_1e21_V_per_m2": 4.66, "asymmetry": 0.15}, "C16": {"Vzz_1e21_V_per_m2": 2.94, "asymmetry": 0.35}, "N": {"Vzz_1e21_V_per_m2": -2.98, "asymmetry": 0.24, "isotope": "14N", "quadrupole_coupling_size_MHz": 1.47, "highest_NQR_line_MHz": 1.2}, "H1": {"Vzz_1e21_V_per_m2": 2.82, "asymmetry": 0.05, "isotope": "2H", "quadrupole_coupling_size_MHz": 0.195, "highest_NQR_line_MHz": 0.149}, "H2": {"Vzz_1e21_V_per_m2": 2.8, "asymmetry": 0.07, "isotope": "2H", "quadrupole_coupling_size_MHz": 0.194, "highest_NQR_line_MHz": 0.149}, "H3": {"Vzz_1e21_V_per_m2": 2.79, "asymmetry": 0.04, "isotope": "2H", "quadrupole_coupling_size_MHz": 0.193, "highest_NQR_line_MHz": 0.146}, "H4": {"Vzz_1e21_V_per_m2": 2.85, "asymmetry": 0.09, "isotope": "2H", "quadrupole_coupling_size_MHz": 0.197, "highest_NQR_line_MHz": 0.152}, "H5": {"Vzz_1e21_V_per_m2": 2.65, "asymmetry": 0.06, "isotope": "2H", "quadrupole_coupling_size_MHz": 0.183, "highest_NQR_line_MHz": 0.14}, "H6": {"Vzz_1e21_V_per_m2": 2.87, "asymmetry": 0.05, "isotope": "2H", "quadrupole_coupling_size_MHz": 0.198, "highest_NQR_line_MHz": 0.151}, "H7": {"Vzz_1e21_V_per_m2": 2.83, "asymmetry": 0.05, "isotope": "2H", "quadrupole_coupling_size_MHz": 0.196, "highest_NQR_line_MHz": 0.149}, "H8": {"Vzz_1e21_V_per_m2": 2.65, "asymmetry": 0.09, "isotope": "2H", "quadrupole_coupling_size_MHz": 0.183, "highest_NQR_line_MHz": 0.141}, "H9": {"Vzz_1e21_V_per_m2": 2.83, "asymmetry": 0.06, "isotope": "2H", "quadrupole_coupling_size_MHz": 0.196, "highest_NQR_line_MHz": 0.15}, "H10": {"Vzz_1e21_V_per_m2": 2.83, "asymmetry": 0.08, "isotope": "2H", "quadrupole_coupling_size_MHz": 0.196, "highest_NQR_line_MHz": 0.15}, "H11": {"Vzz_1e21_V_per_m2": 2.77, "asymmetry": 0.06, "isotope": "2H", "quadrupole_coupling_size_MHz": 0.192, "highest_NQR_line_MHz": 0.147}, "H12": {"Vzz_1e21_V_per_m2": 2.72, "asymmetry": 0.08, "isotope": "2H", "quadrupole_coupling_size_MHz": 0.188, "highest_NQR_line_MHz": 0.145}, "H13": {"Vzz_1e21_V_per_m2": 2.74, "asymmetry": 0.05, "isotope": "2H", "quadrupole_coupling_size_MHz": 0.19, "highest_NQR_line_MHz": 0.145}, "H14": {"Vzz_1e21_V_per_m2": 2.8, "asymmetry": 0.06, "isotope": "2H", "quadrupole_coupling_size_MHz": 0.194, "highest_NQR_line_MHz": 0.148}, "I1": {"Vzz_1e21_V_per_m2": -29.4, "asymmetry": 0.48, "Vzz_axis": "at 88° to its shortest bond (to Ag)", "isotope": "127I", "quadrupole_coupling_size_MHz": 489, "highest_NQR_line_MHz": 141}, "I2": {"Vzz_1e21_V_per_m2": -15.4, "asymmetry": 0.75, "Vzz_axis": "at 76° to its shortest bond (to Ag)", "isotope": "127I", "quadrupole_coupling_size_MHz": 256, "highest_NQR_line_MHz": 70.5}, "I3": {"Vzz_1e21_V_per_m2": -28.7, "asymmetry": 0.55, "Vzz_axis": "at 75° to its shortest bond (to Ag)", "isotope": "127I", "quadrupole_coupling_size_MHz": 478, "highest_NQR_line_MHz": 136}, "I4": {"Vzz_1e21_V_per_m2": -25.2, "asymmetry": 0.71, "Vzz_axis": "at 77° to its shortest bond (to Ag)", "isotope": "127I", "quadrupole_coupling_size_MHz": 419, "highest_NQR_line_MHz": 116}, "I5": {"Vzz_1e21_V_per_m2": 16.4, "asymmetry": 0.83, "Vzz_axis": "at 46° to its shortest bond (to Ag)", "isotope": "127I", "quadrupole_coupling_size_MHz": 272, "highest_NQR_line_MHz": 74.0}}}, "ground_state": {"method": "r²SCAN+rVV10", "program": "dft", "energy_above_hull_meV_per_atom": 132, "magnetic_order": "none"}, "notes_on_the_results": {"notes": ["By Löwdin's projections, I1's p orbital along the axis of Vzz holds 1.95 electrons, and the two across it 1.79 each on average; I3's p orbital along the axis of Vzz holds 1.93 electrons, and the two across it 1.78 each on average; I4's p orbital along the axis of Vzz holds 1.93 electrons, and the two across it 1.79 each on average. These counts move charge from anions to cations, so they compare only between sites with like neighbours, and to about 0.03 electron. In our tests an imbalance of under 0.2 electron followed the gradient poorly.", "Where the asymmetry is near 1, Vzz's sign and axis say little.", "The remaining notes are on the crystal's structure and ground state.", "The crystal's relaxation moved far from the starting structure.", "The ground state's band edges weren't searched for again with spin–orbit coupling, so its gap with that may be too wide."]}, "run_times": {"this_property": ["r²SCAN+rVV10 single point with electric field gradients (80 atoms, 36 k-points): 61 s on 16 vCPUs (AMD EPYC).", "r²SCAN+rVV10 single point (80 atoms, 36 k-points): 2.7 min on 16 vCPUs (Intel Xeon).", "Together these used 60 vCPU-minutes."]}}